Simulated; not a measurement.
{"formula": "Ba3Ir2O7", "space_group": "I4/mmm", "property": "magnetic moments under pressure", "method": {"name": "r²SCAN, from cells of slightly less and more volume with the shape and atoms relaxed, at 0 K", "program": "The DFT code (and the DFT code for the ground state's spin–orbit coupling)", "known_error": "In our tests of r²SCAN on three strongly magnetic metals, the net moment's fall with pressure was within 12% of the measured one in two of them, but three times too small in YFe₂, and in 29 crystals whose d ln m/d ln V was 1 or more, another meta-GGA found no magnetic order in half, and typically differed by a factor of two in the rest."}, "notes": ["The values leave out spin–orbit coupling.", "The remaining notes are on the crystal's structure and ground state.", "Without a U, r²SCAN can turn an insulating oxide or halide with moments into a metal.", "The magnetic orders were compared without spin–orbit coupling, which is strong on Ir, and can change which is lowest.", "r²SCAN can give a metal moments that are too large, or that the real one lacks, and can choose the wrong order."], "structure": {"cell": {"a": 4.014, "c": 21.484}, "sites": [["Ba", "2a", 0, 0, 0], ["Ba", "4e", 0, 0, 0.1842], ["Ir", "4e", 0, 0, 0.4037], ["O", "2b", 0, 0, 0.5], ["O", "4e", 0, 0, 0.3095], ["O", "8g", 0, 0.5, 0.0958]], "relaxed_in": "r²SCAN", "starting_structure": "a calculated one from the Alexandria database"}, "values": {"log_moment_slope_with_log_volume": null, "hydrostatic_bulk_modulus_GPa": 140}, "ground_state": {"method": "r²SCAN", "program": "The DFT code, and the DFT code for spin–orbit coupling, in r²SCAN's locally collinear form", "energy_above_hull_meV_per_atom": 55, "magnetic_order": "antiferromagnetic"}, "notes_on_the_results": {"notes": ["With 2% less and more volume (steps of 0.02 in ln V), and the shape and atoms relaxed, in the same magnetic order, the pressure changes by +2.98 and −2.62 GPa, which is a bulk modulus of 140 GPa. Each 1% of volume changes a by 0.29% and c by 0.43%.", "The remaining notes are on the crystal's structure and ground state.", "Spin–orbit coupling takes the ground state's largest spin moment from 0.35 to 0.15 μB.", "The run with the coupling was started afresh, and also from larger moments. The starts ended within 0.1 meV per atom of each other, and the first is given.", "With spin–orbit coupling, Ir's spin density can point many ways within each atom, and r²SCAN has no unique form for that. The run with it takes the locally collinear form, which follows the spin's direction at each point. The gap and Ir's spin can depend strongly on that choice, and on the code. The projected form, which is the DFT code's default and takes only the spin along one axis, tends to give narrower gaps, and the multicollinear form wider ones. None is known to be the most accurate."]}, "run_times": {"this_property": ["r²SCAN relaxation in a fixed cell, 5 runs (12 atoms, 576 k-points, spin-polarised): from 29 s (1 step) to 52 s (5 steps) on 16 vCPUs (AMD EPYC), summing to 3.1 min."]}}